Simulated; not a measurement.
{"material": "amorphous SiO₂/largely crystalline HfO₂ with an oxide layer of 50% Be and 50% C, at 3.6×10¹⁴ cations/cm²", "family": "thinner and thicker dipole layers between amorphous silica and largely crystalline hafnia", "design": {"dopant": "Be", "codopant": "C", "share": 50, "cations": 4}, "added_cations_1e14_per_cm2": {"Be": 1.81, "C": 1.81}, "method": "Learned potentials made this structure. NEP89 quenched the two films, and PET-MAD relaxed them, and then, with every mass set to 25 u, melted the middle of the stack at 5000 K, held it at 3200 K for 4.5 ps, cooled it to 1400 K in 9 ps and then to 100 K, and relaxed it. r²SCAN at 500 eV (PAW, Γ point, dipole correction) then relaxed it for up to 12 steps, towards 0.12 eV/Å. Atoms tagged 0 stayed where the potentials put them, and those tagged 2 moved as one body. The undoped stacks' and crystalline oxides' values were calculated beforehand in the DFT code, with the same PAW files. A threshold shift is the vacuum step of a blank, which is the same stack with a layer of HfO₂, less this stack's. In trials with C alone, at eight cations a cell, no chain of bonds joined the silica to the hafnia in 12 of 16 cells. The shift of such a cell is that of two separate faces with the oxide between them, and not of a bonded gate stack. About half of the carbon was free CO₂. The blank's layer has as many cations as this one. What HSE06 adds to the blank is taken from a blank with eight. No cell was tested for whether bonds still join the silica to the hafnia.", "check_against_measurements": "At this dose the method failed its check. With La, Al and Y, mean shifts from the blank were 0.165 V off, where predicting no shift gives 0.166, though the three came out in the measured order. From the stack with no layer, which wasn't the check's zero, they were 0.05 V off. The measured values were interpolated or scaled from other doses, and the other elements and quantities are unchecked at this one. No measured shift was compared for Be. No measured shift was compared for C.", "limits": "There is no silicon channel, gate metal or fixed charge, and the layer was put at the interface by hand. The potentials have no explicit long-range electrostatics. PET-MAD's energies favour large dipoles more than r²SCAN's do, so it probably exaggerates differences between layers. The slab's free faces can set its gap. The melt's height is fixed by an assumed volume for each oxide, which the added thickness mostly repeats.", "note": "This is one small glass. Its step scatters from glass to glass by 0.6 to 1.2 V, depending on the layer, so only the mean of many is a prediction. A state's shares are as the DFT code divides it among the atoms, and another division would give other shares.", "zero_of_the_shifts": "The blank only adds HfO₂ to HfO₂, which should shift nothing, yet its vacuum step lies 0.21 ± 0.05 V from that of the stack with no layer, for an unknown cause. So the zero of these shifts is unsure by about that much, and those from the blank were mostly more negative than the measured ones. This layer's mean shift is negative from the blank and positive from the stack with no layer, so the calculation doesn't show which way it moves a threshold.", "threshold_shift_of_all_cells_V": {"mean": -0.078, "standard_error": 0.097, "cells": 120, "mean_from_the_stack_with_no_layer": 0.145}, "r2SCAN": {"vacuum_step_hafnia_less_silica_eV": -2.829, "slab_gap_eV": 3.236, "highest_filled_state_shares": {"Si": 0.04, "O": 0.96, "Hf": 0.0, "Be": 0.0, "C": 0.0}, "lowest_empty_state_shares": {"Si": 0.0, "O": 0.4, "Hf": 0.6, "Be": 0.0, "C": 0.0}, "threshold_shift_V": 1.005, "largest_force_left_eV_per_angstrom": 0.094, "dopants": {"Be": {"effective_coordination_number": 2.8, "oxygen_bond_angstrom": 1.531, "share_of_its_oxygens_on_Si": 0.5, "share_of_its_oxygens_on_Hf": 0.67}, "C": {"effective_coordination_number": 2.32, "oxygen_bond_angstrom": 1.215, "share_of_its_oxygens_on_Si": 0.2, "share_of_its_oxygens_on_Hf": 0.4}}, "Si_O_Si_bridges": 47, "oxygens_on_one_Si": 3, "O_O_bonds": 0}, "structure_from_the_learned_potentials": {"cell_angstrom": [10.5, 10.5, 28.0], "elements": "Si O Si O O O O O O Si O O Si O O O Si O O O Si O O O Si O O O O O Si O Si Si Si Si Si Si O O O O O Si Si O O O Si O O Si O Si Si O O Si O Si O O O O Si O O O O O Si O O Hf O O O O O O O O Hf Hf O Hf O O Hf O O O O O O O O O Hf Hf Hf Hf Hf Hf Hf O Hf O O O O O Hf Hf Hf Hf O O O Hf O O O Hf O O O Hf O O O O O Hf Hf O O O O Hf O Hf O O O Be C Be O O O O O C", "tags": "0010100110000100011111110000010100001110001101101101011001100100011011102112212211121121212121122212121112211112112122112222112222121221121212211111111111", "positions_angstrom": [[4.132, 8.754, 5.998], [2.688, 8.373, 5.296], [9.412, 9.713, 12.017], [7.721, 10.191, 6.359], [8.309, 8.555, 12.325], [3.812, 10.216, 6.606], [1.936, 1.716, 6.116], [4.313, 2.832, 10.266], [4.186, 9.108, 12.212], [5.612, 3.394, 6.71], [0.353, 2.418, 8.206], [10.269, 0.332, 6.712], [8.254, 7.881, 8.533], [9.407, 2.882, 10.377], [8.756, 3.938, 7.968], [3.432, 5.638, 8.416], [9.342, 2.672, 8.799], [2.873, 0.824, 11.176], [2.102, 7.422, 12.245], [7.006, 2.528, 10.547], [3.631, 7.667, 11.672], [5.875, 4.98, 10.3], [7.502, 2.169, 12.874], [1.214, 6.635, 9.973], [0.407, 1.832, 6.668], [3.043, 1.366, 8.386], [9.001, 9.326, 8.516], [4.945, 4.82, 6.286], [0.233, 7.231, 5.617], [0.17, 8.941, 11.292], [9.237, 6.753, 6.056], [3.53, 7.706, 10.04], [8.638, 3.799, 6.341], [2.546, 6.866, 9.041], [3.883, 5.871, 6.861], [1.753, 7.31, 6.143], [0.728, 7.38, 11.341], [5.949, 2.458, 13.104], [4.926, 0.277, 10.146], [9.83, 2.774, 5.84], [2.514, 5.866, 5.966], [5.71, 3.415, 8.314], [9.901, 2.291, 12.68], [9.99, 1.448, 14.015], [7.04, 8.724, 6.14], [5.556, 3.967, 12.583], [9.984, 10.299, 13.508], [8.46, 1.379, 8.322], [5.816, 3.393, 9.904], [8.742, 0.455, 11.268], [4.424, 7.41, 6.886], [8.36, 7.086, 11.608], [5.634, 8.903, 5.336], [5.818, 5.402, 11.853], [8.492, 2.099, 11.524], [9.16, 6.843, 7.679], [8.917, 5.226, 5.628], [3.709, 1.393, 9.852], [8.053, 7.319, 10.024], [3.354, 1.25, 6.817], [6.888, 8.104, 7.661], [9.904, 6.551, 11.841], [7.098, 3.296, 6.044], [4.581, 2.198, 6.306], [8.854, 0.055, 7.472], [0.876, 1.092, 14.966], [5.058, 1.139, 12.721], [1.863, 7.658, 7.763], [7.254, 6.092, 12.237], [4.63, 6.48, 12.152], [4.313, 0.132, 11.679], [8.114, 7.74, 5.393], [9.064, 1.524, 22.65], [6.577, 1.472, 17.428], [5.675, 2.682, 14.727], [6.255, 1.522, 22.7], [9.065, 5.026, 22.647], [0.225, 6.631, 17.009], [1.325, 3.273, 20.888], [3.82, 8.522, 22.651], [7.962, 8.51, 19.071], [0.026, 4.954, 18.813], [1.502, 8.308, 17.064], [10.359, 10.271, 22.276], [1.072, 8.812, 15.265], [4.073, 3.265, 18.601], [3.815, 1.529, 22.646], [7.994, 5.004, 18.992], [7.693, 1.523, 21.177], [5.583, 3.225, 17.263], [3.856, 6.772, 20.691], [2.436, 10.31, 17.087], [9.071, 8.524, 22.65], [10.433, 1.38, 18.305], [5.197, 5.08, 18.801], [3.812, 5.026, 22.651], [6.254, 5.022, 22.701], [3.85, 3.28, 20.691], [6.61, 5.13, 17.309], [5.109, 6.773, 22.277], [6.612, 8.542, 17.492], [2.444, 5.024, 21.175], [9.345, 3.319, 18.611], [9.35, 6.764, 18.507], [4.078, 6.8, 18.568], [6.575, 3.273, 20.887], [10.362, 6.773, 22.272], [2.658, 3.253, 17.065], [7.927, 1.563, 19.026], [6.341, 4.763, 15.305], [10.429, 8.725, 18.331], [9.101, 3.272, 20.693], [1.454, 5.021, 17.319], [1.509, 1.614, 17.061], [7.692, 5.023, 21.176], [3.95, 10.263, 18.547], [9.104, 10.272, 20.693], [1.006, 5.024, 22.698], [7.924, 10.236, 17.105], [9.203, 10.268, 18.616], [1.005, 1.522, 22.704], [6.262, 8.524, 22.702], [6.579, 10.272, 20.884], [5.105, 3.273, 22.274], [5.216, 8.571, 18.916], [5.188, 1.437, 18.883], [6.58, 6.774, 20.89], [5.112, 10.271, 22.275], [1.328, 10.274, 20.888], [3.855, 10.27, 20.694], [2.694, 8.496, 18.965], [9.105, 6.774, 20.69], [5.418, 10.259, 17.006], [2.448, 8.524, 21.177], [2.441, 1.524, 21.177], [2.659, 1.547, 18.974], [2.683, 5.002, 19.002], [1.331, 6.775, 20.882], [2.742, 6.672, 17.025], [10.355, 3.272, 22.277], [0.076, 3.38, 16.748], [7.697, 8.523, 21.178], [1.012, 8.522, 22.7], [5.471, 6.898, 17.037], [8.064, 3.31, 17.045], [9.194, 2.988, 16.042], [5.319, 4.0, 15.029], [0.694, 10.027, 14.575], [4.159, 4.336, 15.025], [7.935, 6.829, 17.115], [1.429, 5.067, 14.957], [1.996, 4.429, 12.805], [8.947, 1.844, 15.148], [1.75, 4.744, 13.878]]}, "structure_after_r2SCAN": {"cell_angstrom": [10.5, 10.5, 28.0], "elements": "Si O Si O O O O O O Si O O Si O O O Si O O O Si O O O Si O O O O O Si O Si Si Si Si Si Si O O O O O Si Si O O O Si O O Si O Si Si O O Si O Si O O O O Si O O O O O Si O O Hf O O O O O O O O Hf Hf O Hf O O Hf O O O O O O O O O Hf Hf Hf Hf Hf Hf Hf O Hf O O O O O Hf Hf Hf Hf O O O Hf O O O Hf O O O Hf O O O O O Hf Hf O O O O Hf O Hf O O O Be C Be O O O O O C", "tags": "0010100110000100011111110000010100001110001101101101011001100100011011102112212211121121212121122212121112211112112122112222112222121221121212211111111111", "positions_angstrom": [[4.132, 8.754, 5.998], [2.688, 8.373, 5.296], [9.288, 9.705, 11.974], [7.721, 10.191, 6.359], [8.203, 8.536, 12.286], [3.812, 10.216, 6.606], [1.936, 1.716, 6.116], [4.274, 2.825, 10.274], [4.093, 9.1, 12.243], [5.612, 3.394, 6.71], [0.353, 2.418, 8.206], [10.269, 0.332, 6.712], [8.254, 7.881, 8.533], [9.366, 2.854, 10.389], [8.756, 3.938, 7.968], [3.432, 5.638, 8.416], [9.342, 2.672, 8.799], [2.788, 0.809, 11.138], [2.026, 7.432, 12.249], [6.963, 2.579, 10.545], [3.563, 7.652, 11.697], [5.777, 4.983, 10.344], [7.318, 2.067, 12.845], [1.191, 6.654, 9.964], [0.407, 1.832, 6.668], [3.043, 1.366, 8.386], [9.001, 9.326, 8.516], [4.945, 4.82, 6.286], [0.233, 7.231, 5.617], [0.08, 8.944, 11.299], [9.237, 6.753, 6.056], [3.516, 7.692, 10.066], [8.638, 3.799, 6.341], [2.546, 6.866, 9.041], [3.883, 5.871, 6.861], [1.753, 7.31, 6.143], [0.665, 7.385, 11.323], [5.795, 2.422, 13.136], [4.881, 0.272, 10.189], [9.83, 2.774, 5.84], [2.514, 5.866, 5.966], [5.71, 3.415, 8.314], [9.685, 2.341, 12.767], [9.631, 1.429, 14.06], [7.04, 8.724, 6.14], [5.486, 3.972, 12.668], [9.747, 10.309, 13.491], [8.46, 1.379, 8.322], [5.758, 3.414, 9.899], [8.649, 0.462, 11.232], [4.424, 7.41, 6.886], [8.3, 7.059, 11.592], [5.634, 8.903, 5.336], [5.744, 5.392, 11.897], [8.365, 2.1, 11.5], [9.16, 6.843, 7.679], [8.917, 5.226, 5.628], [3.674, 1.386, 9.855], [8.022, 7.289, 10.009], [3.354, 1.25, 6.817], [6.888, 8.104, 7.661], [9.849, 6.546, 11.836], [7.098, 3.296, 6.044], [4.581, 2.198, 6.306], [8.854, 0.055, 7.472], [0.441, 1.055, 15.115], [4.875, 1.13, 12.761], [1.863, 7.658, 7.763], [7.198, 6.07, 12.248], [4.563, 6.476, 12.211], [4.202, 0.113, 11.686], [8.114, 7.74, 5.393], [8.164, 1.429, 22.787], [5.737, 1.396, 17.554], [5.469, 2.602, 14.772], [5.355, 1.426, 22.837], [8.165, 4.931, 22.785], [-0.626, 6.538, 17.134], [0.425, 3.178, 21.026], [2.92, 8.427, 22.788], [7.067, 8.438, 19.209], [-0.865, 4.868, 18.944], [0.653, 8.211, 17.207], [9.459, 10.176, 22.414], [0.396, 8.737, 15.397], [3.242, 3.187, 18.741], [2.915, 1.434, 22.783], [7.105, 4.86, 19.079], [6.792, 1.428, 21.314], [4.766, 3.162, 17.391], [2.956, 6.677, 20.828], [1.588, 10.213, 17.292], [8.171, 8.429, 22.788], [9.575, 1.266, 18.431], [4.316, 5.001, 18.954], [2.912, 4.931, 22.789], [5.354, 4.927, 22.838], [2.95, 3.184, 20.828], [5.733, 5.088, 17.452], [4.209, 6.678, 22.414], [5.739, 8.476, 17.618], [1.544, 4.929, 21.312], [8.481, 3.197, 18.732], [8.494, 6.682, 18.628], [3.197, 6.716, 18.716], [5.675, 3.178, 21.025], [9.462, 6.678, 22.41], [1.866, 3.188, 17.205], [7.048, 1.458, 19.19], [5.704, 4.72, 15.461], [9.54, 8.625, 18.452], [8.201, 3.177, 20.831], [0.595, 4.928, 17.464], [0.706, 1.547, 17.221], [6.792, 4.928, 21.314], [3.098, 10.184, 18.694], [8.204, 10.176, 20.83], [0.105, 4.928, 22.835], [7.068, 10.167, 17.235], [8.332, 10.183, 18.753], [0.105, 1.427, 22.841], [5.361, 8.429, 22.84], [5.678, 10.177, 21.022], [4.204, 3.178, 22.412], [4.341, 8.487, 19.049], [4.32, 1.368, 19.013], [5.68, 6.679, 21.027], [4.212, 10.176, 22.412], [0.428, 10.178, 21.026], [2.955, 10.175, 20.831], [1.811, 8.387, 19.118], [8.205, 6.679, 20.828], [4.549, 10.182, 17.156], [1.547, 8.429, 21.314], [1.541, 1.428, 21.315], [1.793, 1.482, 19.126], [1.796, 4.924, 19.154], [0.431, 6.68, 21.02], [1.892, 6.576, 17.161], [9.455, 3.177, 22.414], [-0.719, 3.284, 16.916], [6.796, 8.428, 21.315], [0.112, 8.426, 22.837], [4.603, 6.811, 17.19], [7.289, 2.982, 17.121], [8.47, 2.768, 16.145], [4.852, 3.816, 15.05], [0.274, 9.998, 14.679], [3.66, 3.954, 14.941], [7.077, 6.761, 17.263], [0.771, 4.87, 15.076], [1.64, 4.508, 12.958], [8.505, 1.691, 15.155], [1.237, 4.684, 14.014]]}, "run_times": ["melt and quench of 2 cells with the learned potential PET-MAD, 64 runs (154 atoms): 2,190 to 4,213 s each on 4 vCPUs (AMD EPYC, Intel Xeon).", "r²SCAN relaxation, 121 runs (154 atoms): 111 to 4,008 s each on 16 vCPUs (AMD EPYC, Intel Xeon).", "HSE06 single point, 4 runs (154 atoms): 328 to 388 s each on 16 vCPUs (AMD EPYC)."]}